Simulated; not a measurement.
{"material": "amorphous Si₁₁Ge₅Se₆₁Te₂₃", "family": "selector and phase-change alloys", "design": {"base": "Se", "second": "Ge", "second_percent": 5, "third": "Si", "third_percent": 11, "fourth": "Te", "fourth_percent": 23}, "nominal_atomic_percent": {"Ge": 5.0, "Se": 61.0, "Si": 11.0, "Te": 23.0}, "method": "One cell of this glass, which learned potentials quenched from the melt and DFT then relaxed. One cell's values scatter about the glass's. The melts were cooled under a load, which was chosen to bring six trial glasses near their measured densities. So fast a quench leaves more disorder than a real glass has, and the composition may really crystallise or unmix. VASP then calculated the cells in r²SCAN+rVV10 at one k-point, without spin. A cell counts as relaxed if no force is over 0.15 eV/Å. A learned potential proposes how the ions follow a strain or a field, and directions in which it slides are pinned. That can leave one cell's modulus a fifth too high. The moduli are Voigt's averages, an upper bound. Neighbours are counted within 0.4 Å of the sum of their covalent radii but not across four-membered rings, and their means are over the atoms. The mean bond length averages each kind of bond's median. The formation energy is from the elements' crystals and molecules, whose runs had their own cutoff and k-meshes, with no correction. The electrons' responses are plain r²SCAN's. The spectrum is of independent electrons on a finer mesh, with the empty bands raised by HSE06's shift. Tauc's line is fitted where α is 100,000 to 400,000 per cm. The index is at 1550 nm, from that spectrum alone. The index leaves out the defects' absorption, below the Tauc gap or under 0.25 eV in r²SCAN. A nearly gapless cell's index can be a fifth from the others'.", "check_against_measurements": {"summary": "Against measurements on chalcogenide films and glasses, this method's mean error, and its root-mean-square error in a change, were: density 3% low and 4% (32 cases, and 1 with no value); Young's modulus 14% low and 20% (32 cases); index 7% high and 11% (18 cases); dielectric constant κ 4% high and 24% (8 cases, and 2 with no value); Tauc gap 22% low and 29% (27 cases). Over amorphous materials of all sorts, they were 1% high and 2% for 50 bond lengths, and 1% high and 13% for 53 coordination numbers. Between like materials the Tauc gap did no better than predicting no change. There were too few cases to judge dielectric constant κ. No formation energy or thermal conductivity was compared.", "properties": {"density": {"bar": "met", "least_change_taken_as_resolved": "10%"}, "Young's modulus": {"bar": "missed, with an error in a change of 20%, against a bar of 13% and 44% for predicting no change", "least_change_taken_as_resolved": "22%"}, "refractive index": {"bar": "missed, with an error in a change of 11%, against a bar of 3.5% and 22% for predicting no change", "least_change_taken_as_resolved": "13%"}, "mean bond length": {"bar": "missed, with an error in a change of 2.7% among films, against a bar of 2% and 22% for predicting no change", "least_change_taken_as_resolved": "4%"}, "mean coordination number": {"bar": "missed, with an error in a change of 13% (15% among films), against a bar of 10% and 69% for predicting no change", "least_change_taken_as_resolved": "17%"}}, "failed": {"Tauc gap, between like materials": "an error in a change of 29%, against a bar of 9% and 24% for predicting no change"}}, "atoms_in_the_cell": {"Ge": 5, "Se": 61, "Si": 11, "Te": 23}, "density_g_per_cm3": 4.385, "youngs_modulus_gpa": 13.005, "mean_coordination": 2.34, "mean_bond_length_angstrom": 2.428, "formation_energy_ev_per_atom": -0.107, "refractive_index": 2.849, "tauc_gap_ev": 1.306, "bulk_modulus_gpa": 11.653, "shear_modulus_gpa": 4.949, "hse06_gap_between_levels_at_gamma_ev": 0.308, "failures": ["It gave no response to a field. Its gap in r²SCAN is under 0.25 eV, which is too narrow for a finite field."], "structure_from_the_learned_potential": {"cubic_cell_side_angstrom": 14.799, "positions_angstrom": {"Ge": [[3.432, 14.381, 3.183], [11.666, 14.653, 3.841], [6.213, 13.24, 11.291], [10.965, 5.574, 5.699], [4.135, 3.178, 3.181]], "Se": [[13.881, 0.747, 3.975], [6.02, 1.909, 3.917], [13.317, 9.237, 10.618], [8.324, 12.213, 11.026], [13.558, 10.99, 8.939], [8.635, 5.116, 5.505], [11.082, 9.572, 11.275], [12.126, 3.606, 5.04], [2.497, 8.984, 13.934], [6.375, 8.912, 0.081], [1.911, 6.155, 2.223], [7.69, 8.781, 11.376], [6.847, 13.256, 7.812], [12.691, 12.106, 1.586], [1.902, 11.26, 14.358], [5.323, 2.734, 9.804], [14.208, 3.593, 2.016], [7.974, 3.731, 13.945], [14.478, 0.193, 0.268], [13.561, 0.705, 11.316], [9.589, 7.055, 14.074], [5.0, 13.492, 9.233], [10.385, 4.724, 1.971], [9.276, 9.346, 2.33], [1.397, 10.912, 6.388], [10.033, 8.966, 8.21], [5.566, 4.798, 6.278], [10.239, 14.379, 13.481], [0.002, 5.196, 6.802], [11.145, 1.017, 1.833], [3.377, 3.658, 10.678], [8.052, 2.387, 2.858], [9.324, 5.849, 10.471], [11.903, 3.807, 8.702], [13.109, 9.873, 1.393], [14.159, 1.388, 7.43], [3.873, 3.514, 0.851], [0.262, 9.628, 2.837], [11.575, 7.638, 4.612], [6.923, 7.544, 7.989], [0.678, 5.804, 10.781], [7.033, 0.564, 12.069], [14.016, 6.378, 14.472], [11.225, 10.642, 13.359], [10.009, 0.544, 9.807], [1.591, 12.841, 3.034], [4.872, 13.449, 4.888], [2.553, 1.631, 4.081], [2.385, 11.345, 10.532], [6.177, 8.827, 3.99], [5.198, 11.952, 12.994], [0.886, 3.196, 13.316], [11.45, 6.026, 7.99], [2.248, 14.331, 12.385], [5.175, 6.465, 9.215], [4.431, 10.413, 8.066], [6.435, 11.895, 1.665], [7.103, 5.921, 2.099], [12.223, 2.977, 13.777], [11.494, 12.282, 3.682], [3.764, 14.367, 0.817]], "Si": [[8.63, 7.799, 9.492], [8.204, 6.733, 12.261], [9.0, 14.319, 11.568], [7.053, 9.747, 2.094], [2.986, 12.171, 12.541], [14.037, 4.108, 14.607], [13.359, 3.406, 7.003], [13.406, 1.45, 1.848], [8.519, 4.585, 3.298], [8.712, 5.386, 0.557], [14.027, 1.612, 13.304]], "Te": [[0.176, 7.261, 3.701], [2.225, 3.951, 7.179], [1.697, 8.17, 10.395], [6.978, 10.595, 7.79], [12.202, 12.968, 12.624], [7.136, 13.119, 3.777], [4.36, 7.955, 11.17], [3.738, 9.694, 4.261], [9.458, 9.031, 4.948], [11.365, 13.217, 9.245], [3.719, 5.449, 4.41], [3.737, 8.398, 6.666], [10.086, 12.703, 6.768], [5.202, 2.464, 7.273], [13.347, 6.372, 11.998], [0.762, 13.193, 5.401], [6.21, 5.351, 12.95], [5.231, 1.509, 0.128], [1.369, 2.388, 9.257], [13.936, 9.789, 6.719], [10.138, 0.486, 5.831], [0.525, 13.355, 10.703], [4.018, 8.066, 0.929]]}}, "structure_relaxed_by_dft": {"cubic_cell_side_angstrom": 14.721, "positions_angstrom": {"Ge": [[3.454, 14.352, 3.223], [11.486, 14.605, 3.667], [6.172, 13.142, 11.272], [11.044, 5.72, 5.642], [4.116, 3.184, 3.29]], "Se": [[13.722, 0.717, 3.854], [5.977, 1.809, 3.897], [13.331, 8.996, 10.593], [8.279, 12.11, 11.007], [13.412, 10.982, 9.075], [8.731, 5.151, 5.566], [11.157, 9.429, 11.408], [12.258, 3.765, 4.987], [2.169, 9.101, 13.776], [6.201, 8.592, 0.097], [1.928, 6.103, 2.679], [7.564, 8.753, 11.346], [6.913, 13.222, 7.809], [12.916, 12.023, 1.616], [1.711, 11.389, 14.23], [5.466, 2.759, 9.78], [14.198, 3.602, 1.979], [8.057, 3.665, 13.946], [14.376, 0.222, 0.173], [13.489, 0.783, 11.128], [9.512, 7.058, 14.013], [4.999, 13.499, 9.177], [10.389, 4.809, 2.031], [9.14, 9.422, 2.243], [1.425, 11.068, 6.505], [9.838, 9.169, 8.144], [5.751, 4.452, 6.415], [10.253, 14.315, 13.374], [0.311, 5.03, 6.833], [11.031, 1.16, 1.714], [3.248, 3.391, 10.218], [8.065, 2.358, 2.927], [9.397, 5.964, 10.352], [11.933, 4.049, 8.715], [13.372, 9.783, 1.599], [13.897, 1.328, 7.291], [3.733, 3.617, 0.996], [0.234, 9.583, 3.465], [11.568, 7.793, 4.543], [6.827, 7.448, 7.938], [0.662, 5.569, 10.776], [6.975, 0.501, 12.166], [13.997, 6.431, 14.381], [11.527, 10.591, 13.402], [9.817, 0.575, 9.69], [1.598, 12.833, 3.064], [4.9, 13.302, 4.888], [2.532, 1.633, 4.207], [2.194, 11.084, 10.512], [6.079, 8.71, 4.007], [5.071, 11.78, 12.853], [0.902, 3.222, 13.171], [11.714, 6.254, 7.873], [2.27, 14.304, 12.032], [5.323, 6.277, 9.369], [4.405, 10.536, 7.947], [6.151, 11.715, 1.603], [7.055, 5.851, 2.171], [12.17, 3.051, 13.688], [11.307, 12.25, 3.394], [3.749, 14.413, 0.849]], "Si": [[8.527, 7.885, 9.415], [8.198, 6.707, 12.148], [8.949, 14.24, 11.515], [6.891, 9.614, 2.04], [2.88, 12.148, 12.392], [14.005, 4.16, 14.505], [13.317, 3.489, 7.011], [13.308, 1.509, 1.746], [8.535, 4.567, 3.366], [8.687, 5.389, 0.611], [13.94, 1.658, 13.132]], "Te": [[0.191, 7.149, 4.172], [2.419, 3.728, 7.547], [1.623, 7.539, 9.475], [6.925, 10.627, 7.469], [12.243, 12.932, 12.49], [7.061, 13.041, 3.577], [4.009, 7.882, 10.849], [3.734, 9.723, 4.179], [9.38, 9.058, 4.857], [11.206, 13.18, 9.128], [3.786, 5.308, 4.777], [3.636, 8.46, 6.604], [9.986, 12.535, 6.662], [5.397, 2.092, 7.306], [13.245, 6.325, 11.931], [0.773, 13.294, 5.417], [6.303, 5.153, 12.814], [5.174, 1.677, 0.196], [1.078, 1.793, 9.056], [13.84, 10.019, 6.715], [9.749, 0.33, 5.557], [0.451, 13.073, 10.512], [3.73, 8.118, 0.788]]}}, "run_times": ["melt and quench on a learned NEP in LAMMPS, and an anneal on PET-MAD-S 1.6, 6 runs (100 atoms): 961 to 1,336 s each on 4 vCPUs (AMD EPYC).", "r²SCAN+rVV10 relaxation in VASP, 6 runs (100 atoms): 1,092 to 7,732 s each on 16 vCPUs (AMD EPYC).", "r²SCAN response to a field in VASP, with no result, 2 runs: 137 to 606 s each on 16 vCPUs (AMD EPYC).", "r²SCAN+rVV10 elastic constants in VASP, 5 runs (100 atoms): 1,189 to 2,165 s each on 16 vCPUs (AMD EPYC).", "HSE06 levels in VASP, 4 runs (100 atoms): 163 to 2,286 s each on 16 vCPUs (AMD EPYC).", "r²SCAN optical spectrum in VASP, 4 runs (100 atoms): 753 to 975 s each on 16 vCPUs (AMD EPYC).", "r²SCAN response to a field in VASP, 2 runs (100 atoms): 2,875 to 3,220 s each on 16 vCPUs (AMD EPYC).", "r²SCAN+rVV10 force constants in VASP, 2 runs (100 atoms): 766 to 839 s each on 16 vCPUs (AMD EPYC, Intel Xeon).", "r²SCAN+rVV10 elastic constants in VASP, with no result: 9,261 s on 16 vCPUs (Intel Xeon)."]}